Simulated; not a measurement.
{"formula": "Mg3Ga4Al2", "space_group": "C2/m", "property": "orbital make-up of the electronic states", "method": {"name": "r²SCAN, with Löwdin's projections of the states", "program": "our DFT code", "known_error": "In our tests on 61 crystals, our DFT code and VASP agreed within 0.05 eV on a centre and 1 point on a share nine times in ten, but another choice of orbitals often changes a share by 10 to 60% of itself, and typically moves a centre by 0.1 eV, or by 0.3 for an early metal's d and 0.7 for a metal's p."}, "notes": ["Our DFT code projects the states on free atoms' orbitals, made orthogonal by Löwdin's method, and our own script averages over energy, so counts and shares are approximate.", "A shell's centre is the mean energy of the middle 80% of its filled states, over all its element's atoms, and its marks are the means around their 10% and 90% points. Its count includes its share of the bonds, so a formally empty shell has one too.", "Energies are from the Fermi level, and states are counted down to −17 eV. A shell may have gaps between its marks, so its centre is a mean and needn't be a level. Weight in a distant band can pull a mark far out, and the centre too.", "Densities of states are of both spins, and are converged to about 5%, except beside narrow peaks and in dips. Those at the Fermi level are averaged over about 0.1 eV, so beside a steep edge they take in its tail.", "The rest of the states lies in shells that aren't named, such as most elements' outer s, or in no orbital, as between the atoms. Most metals' empty p shells aren't projected on, so their neighbours' counts and shares take in part of that weight."], "values": {"filled_shells": {"Ga 4s": {"electrons_per_atom": 1.2, "centre_eV": -6.72, "lower_mark_eV": -9.6, "upper_mark_eV": -2.2}, "Ga 4p": {"electrons_per_atom": 2.8, "centre_eV": -3.09, "lower_mark_eV": -7.2, "upper_mark_eV": -0.6}, "Al 3p": {"electrons_per_atom": 2.2, "centre_eV": -4.15, "lower_mark_eV": -8.7, "upper_mark_eV": -1.1}}, "states_at_the_fermi_level_per_eV_per_atom": 0.27, "mean_states_per_eV_per_atom_in_ranges_from_the_fermi_level": {"−1.5 to 0 eV": 0.34, "−0.3 to 0 eV": 0.3, "0 to 0.3 eV": 0.26, "0 to 1.5 eV": 0.3}, "shares_at_the_fermi_level_percent": {"Ga 4p": 56, "Al 3p": 12, "Ga 4s": 10, "the rest": 21}, "states_at_the_fermi_level_per_eV_per_atom_of_its_element": {"Ga 4s": 0.062, "Ga 4p": 0.34, "Al 3p": 0.15}}, "structure": {"cell": {"a": 11.372, "b": 4.126, "c": 7.774, "beta": 107.1}, "sites": [["Mg", "2a", 0, 0, 0], ["Mg", "4i", 0.3981, 0, 0.2939], ["Ga", "4i", 0.0712, 0, 0.402], ["Ga", "4i", 0.2805, 0, 0.9355], ["Al", "4i", 0.303, 0, 0.6264]], "relaxed_in": "r²SCAN", "starting_structure": "a calculated one from the Alexandria database"}, "ground_state": {"method": "r²SCAN", "program": "our DFT code", "energy_above_hull_meV_per_atom": 56, "magnetic_order": "none"}, "notes_on_the_results": {"notes": ["Within 1.5 eV of the Fermi level the density of states, per eV and atom and averaged over about 0.1 eV, is highest (0.37) at −0.85 eV. Within 1.5 eV of the Fermi level it is lowest (0.26) at +0.40 eV."]}, "run_times": {"this_property": ["Our DFT code, r²SCAN single point with density of states (9 atoms, 405 k-points, 2,601-point k-mesh for the density of states): 32 s on 16 vCPUs (AMD EPYC)."]}}